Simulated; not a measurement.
{"formula": "C4H5CoN9", "space_group": "P2_1/c", "property": "band gap", "method": {"name": "HSE06, without phonons or spin–orbit coupling", "program": "dft", "known_error": "In our tests on 44 magnetic insulators of 3d metals, HSE06 missed the measured gap, mostly an edge of absorption, by 0.7 eV on average, and was usually too wide."}, "notes": ["Whether the gap is direct is judged in the zone of the magnetic cell, which is twice as large as the crystal's primitive cell and folds its bands.", "HSE06 can open a false gap in a magnetic chalcogenide, pnictide or intermetallic compound of V, Cr, Fe, Co or Ni that is really a metal, or make a real gap far too wide: in one of our tests three times the measured one.", "Excitations within a partly filled d shell can absorb light far below this gap.", "The remaining notes are on the crystal's structure and ground state.", "r²SCAN makes azides too stable beside N₂. So an azide can seem stable though the real one would release energy by giving off N₂.", "r²SCAN+rVV10 can choose the wrong magnetic order, or give one to a crystal that really has none."], "caution": "The crystal's structure or ground state is in some doubt; see the notes after the results.", "structure": {"cell": {"a": 7.238, "b": 14.03, "c": 9.949, "beta": 129.41}, "sites": [["Co", "4e", 0.1478, 0.0742, 0.4809], ["C", "4e", 0.0335, 0.7406, 0.4672], ["C", "4e", 0.0368, 0.6679, 0.3693], ["C", "4e", 0.2442, 0.247, 0.8778], ["C", "4e", 0.2485, 0.1779, 0.7825], ["N", "4e", 0.1028, 0.1758, 0.3051], ["N", "4e", 0.1083, 0.1846, 0.6079], ["N", "4e", 0.1778, 0.5913, 0.4496], ["N", "4e", 0.2035, 0.5313, 0.1617], ["N", "4e", 0.199, 0.5388, 0.8665], ["N", "4e", 0.3416, 0.5667, 0.8567], ["N", "4e", 0.3722, 0.5825, 0.2184], ["N", "4e", 0.4618, 0.1282, 0.2265], ["N", "4e", 0.478, 0.5991, 0.8409], ["H", "4e", 0.1472, 0.734, 0.6075], ["H", "4e", 0.1595, 0.5358, 0.3773], ["H", "4e", 0.2783, 0.5846, 0.5805], ["H", "4e", 0.3566, 0.2412, 1.0178], ["H", "4e", 0.3623, 0.1162, 0.8435]], "relaxed_in": "r²SCAN+rVV10", "starting_structure": "a measured one from the Crystallography Open Database"}, "values": {"band_gap_eV": 3.09, "gap_type": "indirect, but nearly direct", "least_direct_gap_eV": 3.11}, "ground_state": {"method": "r²SCAN+rVV10", "program": "dft", "energy_above_hull_meV_per_atom": 290, "band_gap_eV": 1.46, "magnetic_order": "antiferromagnetic"}, "notes_on_the_results": {"notes": ["The remaining notes are on the crystal's structure and ground state.", "Its volume ends 5% smaller than in the measured structure from which it began."]}, "run_times": {"this_property": ["HSE06 single point with band energies (152 atoms, 4 k-points, bands at 1 k-point, spin-polarised): 4.0 min on 32 vCPUs (AMD EPYC)."]}}